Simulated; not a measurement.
{"formula": "SbAt3Br2Cl6", "space_group": "P-1", "property": "relaxed structure and formation energy", "method": {"name": "r²SCAN+rVV10", "program": "our DFT code", "known_error": "On crystals of molecules or chains in our tests, it missed measured formation enthalpies by 0.07 eV per atom and volumes by 3% on average."}, "notes": ["The values with spin–orbit coupling rest on a further run, with no atom moved. All the others leave it out. In our tests on six compounds, our DFT code and VASP differed by 0.01 eV per atom on average in the coupling's effect on the formation energy.", "The hull is built from a list of measured and predicted phases of these elements, in the same method. Most of those were relaxed by a learned potential and then loosely by DFT, which in a few left the potential's cell as it was.", "A label such as At1 counts that element's sites, in the structure's order.", "Our list of phases has no other structure of this formula, so none was compared.", "Nearly all the compounds of At from which the hull is built are copies of like elements' compounds, so a missing competing phase is likelier than usual.", "Spin–orbit coupling, left out unless a result names it, is strong in At. In our r²SCAN tests it raised four astatides' formation energies by 0.2 eV per At atom, lowered KAtF₄'s by as much, and narrowed the astatides' gaps by up to 0.9 eV.", "Astatine has no stable isotope, so this crystal is radioactive.", "With spin–orbit coupling a gap in r²SCAN+rVV10 is usually too narrow, so it needn't be nearer the real one than the gap without."], "caution": "Some of these results are doubtful; see the notes after them.", "values": {"formation_energy_eV_per_atom": -0.563, "energy_above_hull_meV_per_atom": 12, "band_gap_eV": 0.93, "gap_is_direct": false, "least_direct_gap_eV": 0.95, "density_g_per_cm3": 4.6, "volume_Å3_per_atom": 33.8, "magnetic_order": "none", "formation_energy_with_spin_orbit_eV_per_atom": -0.589, "band_gap_with_spin_orbit_eV": 0.69, "least_direct_gap_with_spin_orbit_eV": 0.71, "dimensions_of_bonding": 1, "is_polar": false, "nearest_neighbours_Å": {"Sb–Cl": 2.36, "At–Br": 2.61, "At–At": 3.06}, "neighbours": {"Sb": "6 Cl (2 at 2.36, 2 at 2.39 and 2 at 2.46 Å) [SbCl₆ octahedron]", "At1": "2 At at 3.06 Å (180° apart)", "At2": "1 Br at 2.61 Å, 1 Cl at 2.91 Å and 1 At at 3.06 Å", "Br": "1 At at 2.61 Å", "Cl1 and Cl3": "1 Sb at 2.36 to 2.39 Å", "Cl2": "1 Sb at 2.46 Å and 1 At at 2.91 Å (Sb–Cl–At 108°)"}, "lowest_mixture_of_other_formulas": [{"formula": "AtBr", "space_group": "Cmcm", "share_of_atoms": 0.333, "formation_energy_eV_per_atom": -0.13, "structure_is_by_analogy": true}, {"formula": "SbCl3", "space_group": "Pnma", "share_of_atoms": 0.333, "formation_energy_eV_per_atom": -1.099, "structure_is_from": "the Materials Project"}, {"formula": "AtCl3", "space_group": "P-1", "share_of_atoms": 0.333, "formation_energy_eV_per_atom": -0.494, "structure_is_by_analogy": true}], "energy_above_that_mixture_meV_per_atom": 12}, "structure": {"cell": {"a": 7.308, "b": 7.275, "c": 7.756, "alpha": 86.83, "beta": 97.64, "gamma": 96.66}, "sites": [["Sb", "1a", 0, 0, 0], ["At", "1g", 0, 0.5, 0.5], ["At", "2i", 0.3368, 0.7333, 0.6867], ["Br", "2i", 0.4848, 0.2472, 0.5842], ["Cl", "2i", 0.1021, 0.0272, 0.2997], ["Cl", "2i", 0.1603, 0.7201, 1.0022], ["Cl", "2i", 0.274, 0.1906, 0.9364]], "relaxed_in": "r²SCAN+rVV10", "before_relaxation": {"source": "a guess, made by putting other elements into another crystal's structure, with its cell estimated from like compounds, by learned potentials and a fit to DFT's volumes", "space_group": "P-1", "cell": {"a": 7.421, "b": 7.854, "c": 7.93, "alpha": 92.82, "beta": 93.07, "gamma": 101.31}, "sites": [["Sb", "1a", 0, 0, 0], ["At", "1g", 0, 0.5, 0.5], ["At", "2i", 0.3336, 0.743, 0.6748], ["Br", "2i", 0.4768, 0.2463, 0.5923], ["Cl", "2i", 0.0691, 0.0119, 0.2928], ["Cl", "2i", 0.1259, 0.7347, 0.974], ["Cl", "2i", 0.2927, 0.172, 0.9661]]}}, "notes_on_the_results": {"notes": ["DFT reaches this structure both by itself and after a learned potential has taken the relaxation's first steps. No distortion of lower symmetry was looked for, except any that an order of spins or orbitals brings, so the crystal may be unstable against one.", "The strongest bonds, judged by their lengths, form chains, and the shortest contact between those is Br–Cl at 3.29 Å.", "The formation energy is relative to rhombohedral Sb, solid At₂ (a calculated form, as the solid has never been made), solid Br₂ and Cl₂ molecules.", "No moments survive from a start with parallel spins.", "The band gap is indirect, from a point near k = (0.14, 0.18, −0.09) to a point near k = (0.17, 0, −0.13). At their nearest, the two edges' k-points lie 0.15 Å⁻¹ apart. The least direct gap lies at a point near k = (0.18, 0.09, −0.12). Here k is in the reciprocal axes of the conventional cell.", "Spin–orbit coupling changes the gap by at most a third, and on average narrows the direct gaps by under a third of the least one, so the bands are taken not to be inverted by it.", "At its size, the gap in r²SCAN+rVV10 is typically 20 to 40% too narrow, by our tests, and can be under half the real one."]}, "run_times": {"relaxation_and_ground_state": ["The learned potential PET-MAD, first guess at the structure, which DFT may not use (12 atoms): 20 s on 4 vCPUs (Intel Xeon).", "Our DFT code, r²SCAN+rVV10 single point, 2 runs (12 atoms, 3×3×3 k-mesh, spin-polarised): 15 to 36 s each on 16 vCPUs.", "Our DFT code, r²SCAN+rVV10 single point (12 atoms, 36 k-points): 29 s on 4 vCPUs (Intel Xeon).", "Our DFT code, r²SCAN+rVV10 relaxation, unconverged (12 atoms, 3×3×3 k-mesh, 30 steps): 2.2 min on 16 vCPUs (AMD EPYC).", "Our DFT code, r²SCAN+rVV10 relaxation, 6 runs (12 atoms): from 20 s (36 k-points, 3 steps) to 2.5 min (16 k-points, 19 steps) on 16 vCPUs (Intel Xeon), summing to 6.3 min.", "Our DFT code, r²SCAN+rVV10 single point with band energies, 3 runs (12 atoms, 60 k-points): from 9 s (bands at 30 k-points) to 54 s (bands at 196 k-points) on 16 vCPUs, summing to 88 s.", "Our DFT code, r²SCAN+rVV10+SOC single point with band energies, 2 runs (12 atoms, 36 k-points): 44 s (bands at 17 k-points) and 8.1 min (with a search for the band edges over many further k-points) on 16 vCPUs (AMD EPYC).", "Together these used 5.3 vCPU-hours."]}}